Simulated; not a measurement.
{"material": "amorphous Sc₁O₁.₀₉N₀.₂₇ on GaAs", "family": "amorphous insulators on silicon, germanium and other cubic channels", "design": {"channel": "GaAs", "host": "Sc", "guest": null, "share": 0.1, "nitrogen": 0.2}, "what": "one periodic stack of amorphous Sc₁O₁.₀₉N₀.₂₇ and GaAs(001), with two interfaces", "formula": "Ga48Sc58As40N18O72", "method": "A stack is periodic, with two abrupt interfaces on GaAs(001), and has no native oxide, interlayer, hydrogen or fixed charge. Both of the channel's faces end in Ga. The insulator has just enough extra anions to take the electrons of the faces' cut bonds. The insulator was melted and quenched between the faces by the learned potential PET-MAD, with every mass set to 25 u, under restraints that keep the channel whole, its back bonds free of anions, the anions apart and the film unpolarised. Then r²SCAN relaxed it for up to about eight steps at one k-point, with the channel's inner planes held, and lined up the two sides by the potentials at their atoms. The insulator's edges are medians over 6 cells of the glass alone, which PET-MAD quenched and r²SCAN relaxed. They are from PBE0 with 1/ε∞ of exact exchange, in one snapshot of PET-MAD's zero-point and 300 K vibrations. The channel's edges are HSE06's at r²SCAN's lattice, with the valence edge raised as spin–orbit coupling raises r²SCAN's. The code is our DFT code, but for the channel's lattice and spin–orbit shift and the glass's ε∞, which are VASP's.", "check_against_measurements": {"summary": "This method failed its check, against internal photoemission from one group on 12 channels and photoemission from seven groups on silicon. Between channels, a change in the insulator's conduction edge over the channel's valence edge was 0.68 eV off (root mean square), where 0.5 was allowed and predicting no change gives 0.70. A change of insulator was 0.69 eV off for electrons, against 0.64, and 0.87 for holes, against 0.92. Without silica, both were about twice as far off as predicting no change. Against internal photoemission, the conduction edges of insulators other than silica lay 0.5 eV too low on silicon, on average, and 0.5 eV too high on germanium. Barriers for holes were 0.7 eV too high on average, and Al₂O₃'s and HfO₂'s on silicon 0.9 to 2.3 eV too high. Nine of the alloy channels weren't compared, SiGe among them. The channel's gap, which the barrier for electrons subtracts, is unchecked, as are the density, the permittivity and the bonds.", "properties": {}}, "caveats": ["The potential feels no long-range field, and it sets where the ions near the interface end up, and so the interface's dipole. Melting eight pairs again in r²SCAN moved their mean barriers by up to 0.7 eV, and the standard errors leave that out.", "A stack has a gap if r²SCAN gives it over 0.3 eV at its one k-point. The others are averaged in, and the mean is unsound if they are the majority.", "By our own rule, a cell is partly crystallised if its cations' strongest Bragg peak is over half a perfect crystal's. Glassy ones have 0.15 to 0.4 of it, and some lie between.", "The hybrid's gaps of these glasses can miss those of real films by about 2 eV either way. Silica's is 9.9 eV against a measured 8.9 (Afanas'ev and Stesmans, 2000)."], "this_stack": {"electron_barrier_ev": 1.53, "hole_barrier_ev": 1.498, "r2scan_gap_at_one_k_point_ev": 1.653}, "mean_of_all_stacks": {"electron_barrier_ev": 1.56, "hole_barrier_ev": 1.468, "percent_with_a_gap": 100.0}, "partly_crystallised": false, "strongest_bragg_peak_of_the_cations": 0.288, "mean_atom_of_the_channel_faces": {"bonds_to_insulator_anions": 1.875, "bonds_to_insulator_cations": 0.25, "bonds_along_the_face": 0.0, "share_with_under_four_bonds": 0.188}, "largest_force_left_ev_angstrom": 0.053, "quench_ps": 14.4, "structure_from_learned_potential": {"lattice_angstrom": [[11.336, 0.0, 0.0], [0.0, 11.336, 0.0], [0.0, 0.0, 31.308]], "sites_fractional": [["Ga", 0.0124, 0.0022, 0.4519], ["Ga", 0.2161, 0.229, 0.4466], ["Ga", 0.0128, 0.5281, 0.4707], ["Ga", 0.2438, 0.7406, 0.4566], ["Ga", 0.5071, 0.0517, 0.4522], ["Ga", 0.7622, 0.2418, 0.4544], ["Ga", 0.468, 0.4304, 0.452], ["Ga", 0.7979, 0.811, 0.4422], ["As", 0.1028, 0.3858, 0.4122], ["As", 0.3672, 0.1323, 0.402], ["As", 0.1331, 0.8712, 0.4074], ["As", 0.3772, 0.6119, 0.4147], ["As", 0.6361, 0.3714, 0.4078], ["As", 0.8788, 0.1197, 0.4068], ["As", 0.6151, 0.8866, 0.4131], ["As", 0.8809, 0.6313, 0.4123], ["Ga", 0.9955, 0.2533, 0.3629], ["Ga", 0.2503, 0.9971, 0.3606], ["Ga", 0.0031, 0.7502, 0.3625], ["Ga", 0.2452, 0.4989, 0.3656], ["Ga", 0.5047, 0.2539, 0.3607], ["Ga", 0.7468, 0.0004, 0.3625], ["Ga", 0.4967, 0.7451, 0.3657], ["Ga", 0.7518, 0.5064, 0.3634], ["As", 0.125, 0.125, 0.3168], ["As", 0.375, 0.375, 0.3168], ["As", 0.125, 0.625, 0.3168], ["As", 0.375, 0.875, 0.3168], ["As", 0.625, 0.125, 0.3168], ["As", 0.875, 0.375, 0.3168], ["As", 0.625, 0.625, 0.3168], ["As", 0.875, 0.875, 0.3168], ["Ga", 0.0, 0.0, 0.2716], ["Ga", 0.25, 0.25, 0.2716], ["Ga", 0.0, 0.5, 0.2716], ["Ga", 0.25, 0.75, 0.2716], ["Ga", 0.5, 0.0, 0.2716], ["Ga", 0.75, 0.25, 0.2716], ["Ga", 0.5, 0.5, 0.2716], ["Ga", 0.75, 0.75, 0.2716], ["As", 0.125, 0.375, 0.2263], ["As", 0.375, 0.125, 0.2263], ["As", 0.125, 0.875, 0.2263], ["As", 0.375, 0.625, 0.2263], ["As", 0.625, 0.375, 0.2263], ["As", 0.875, 0.125, 0.2263], ["As", 0.625, 0.875, 0.2263], ["As", 0.875, 0.625, 0.2263], ["Ga", 0.0, 0.25, 0.181], ["Ga", 0.25, 0.0, 0.181], ["Ga", 0.0, 0.75, 0.181], ["Ga", 0.25, 0.5, 0.181], ["Ga", 0.5, 0.25, 0.181], ["Ga", 0.75, 0.0, 0.181], ["Ga", 0.5, 0.75, 0.181], ["Ga", 0.75, 0.5, 0.181], ["As", 0.125, 0.125, 0.1358], ["As", 0.375, 0.375, 0.1358], ["As", 0.125, 0.625, 0.1358], ["As", 0.375, 0.875, 0.1358], ["As", 0.625, 0.125, 0.1358], ["As", 0.875, 0.375, 0.1358], ["As", 0.625, 0.625, 0.1358], ["As", 0.875, 0.875, 0.1358], ["Ga", 0.0038, 0.0009, 0.0906], ["Ga", 0.253, 0.2497, 0.0861], ["Ga", 0.0098, 0.4959, 0.0906], ["Ga", 0.2551, 0.7426, 0.0894], ["Ga", 0.4968, 0.0066, 0.0901], ["Ga", 0.7446, 0.2554, 0.0891], ["Ga", 0.5084, 0.494, 0.0878], ["Ga", 0.7532, 0.7432, 0.093], ["As", 0.137, 0.3862, 0.0361], ["As", 0.3815, 0.1281, 0.0378], ["As", 0.1322, 0.8719, 0.0459], ["As", 0.3854, 0.6235, 0.0384], ["As", 0.6175, 0.3642, 0.0398], ["As", 0.8784, 0.127, 0.0443], ["As", 0.6268, 0.8724, 0.052], ["As", 0.8806, 0.6176, 0.0482], ["Ga", 0.9622, 0.2963, 0.0049], ["Ga", 0.2665, 0.9803, 0.9982], ["Ga", 0.9656, 0.7828, 0.0112], ["Ga", 0.2942, 0.4901, 0.9848], ["Ga", 0.4692, 0.2253, 0.9698], ["Ga", 0.7641, 0.9713, 0.0057], ["Ga", 0.5013, 0.7754, 0.9995], ["Ga", 0.7676, 0.4808, 0.003], ["O", 0.8441, 0.6794, 0.6417], ["N", 0.043, 0.8238, 0.809], ["N", 0.7613, 0.2206, 0.752], ["N", 0.1251, 0.6119, 0.6057], ["Sc", 0.2296, 0.2958, 0.6946], ["Sc", 0.3312, 0.4046, 0.5296], ["N", 0.7712, 0.9068, 0.7123], ["O", 0.2757, 0.9023, 0.7052], ["O", 0.0964, 0.8791, 0.6348], ["O", 0.7077, 0.9362, 0.6112], ["O", 0.3237, 0.1487, 0.7244], ["Sc", 0.539, 0.2145, 0.5259], ["O", 0.0077, 0.9784, 0.7401], ["Sc", 0.7883, 0.9591, 0.5382], ["O", 0.6808, 0.1776, 0.84], ["O", 0.6211, 0.1644, 0.4704], ["Sc", 0.2891, 0.9063, 0.6394], ["O", 0.3475, 0.9726, 0.5797], ["N", 0.5915, 0.2752, 0.9278], ["Sc", 0.0789, 0.2879, 0.7827], ["Sc", 0.9765, 0.7516, 0.8656], ["O", 0.1695, 0.0122, 0.9529], ["O", 0.8502, 0.8754, 0.8878], ["O", 0.3931, 0.8864, 0.9763], ["O", 0.3607, 0.5225, 0.8136], ["N", 0.8917, 0.8897, 0.4829], ["Sc", 0.7473, 0.205, 0.9474], ["O", 0.6637, 0.0528, 0.9678], ["Sc", 0.735, 0.7289, 0.6961], ["Sc", 0.1708, 0.0416, 0.7178], ["Sc", 0.9637, 0.2834, 0.6619], ["Sc", 0.6602, 0.9906, 0.6699], ["O", 0.0067, 0.6938, 0.7057], ["Sc", 0.7331, 0.1592, 0.5979], ["Sc", 0.8029, 0.5114, 0.7531], ["Sc", 0.1957, 0.7221, 0.8083], ["O", 0.6228, 0.5153, 0.8797], ["Sc", 0.0507, 0.5271, 0.7246], ["Sc", 0.7837, 0.4785, 0.9075], ["Sc", 0.0293, 0.9603, 0.5845], ["Sc", 0.042, 0.0101, 0.8112], ["Sc", 0.5069, 0.1794, 0.8699], ["Sc", 0.529, 0.9498, 0.5849], ["N", 0.8176, 0.1557, 0.6627], ["O", 0.1464, 0.3419, 0.5438], ["N", 0.853, 0.617, 0.8736], ["O", 0.2454, 0.3394, 0.7614], ["O", 0.3095, 0.8512, 0.8803], ["O", 0.2959, 0.5544, 0.9284], ["Sc", 0.7562, 0.0167, 0.8611], ["N", 0.9414, 0.5429, 0.5255], ["O", 0.1219, 0.3073, 0.6321], ["O", 0.4408, 0.512, 0.632], ["Sc", 0.51, 0.4204, 0.8047], ["Sc", 0.0172, 0.7219, 0.6427], ["Sc", 0.4943, 0.6441, 0.5895], ["Sc", 0.9801, 0.7448, 0.5204], ["Sc", 0.2404, 0.7084, 0.5565], ["Sc", 0.2577, 0.0219, 0.8935], ["O", 0.4224, 0.0683, 0.503], ["O", 0.3936, 0.3717, 0.9671], ["O", 0.5115, 0.3981, 0.5076], ["Sc", 0.2195, 0.7168, 0.9091], ["Sc", 0.5303, 0.5752, 0.6927], ["Sc", 0.2693, 0.9871, 0.523], ["O", 0.8884, 0.3887, 0.5983], ["Sc", 0.9951, 0.487, 0.8416], ["O", 0.419, 0.3529, 0.8676], ["N", 0.1214, 0.1145, 0.4799], ["O", 0.4959, 0.2428, 0.7968], ["O", 0.3917, 0.2726, 0.5669], ["Sc", 0.5007, 0.4292, 0.915], ["Sc", 0.0478, 0.4645, 0.5776], ["Sc", 0.2823, 0.5855, 0.6481], ["O", 0.3696, 0.2776, 0.6518], ["N", 0.8009, 0.6899, 0.7708], ["N", 0.9624, 0.4365, 0.7776], ["O", 0.0664, 0.7978, 0.9204], ["O", 0.5776, 0.1214, 0.71], ["N", 0.1378, 0.6217, 0.8611], ["Sc", 0.2581, 0.4646, 0.8623], ["O", 0.5772, 0.7894, 0.5626], ["Sc", 0.7986, 0.2906, 0.8106], ["Sc", 0.9972, 0.967, 0.9256], ["O", 0.609, 0.7748, 0.831], ["Sc", 0.3125, 0.5179, 0.7502], ["Sc", 0.6738, 0.8476, 0.7743], ["N", 0.867, 0.8673, 0.9757], ["Sc", 0.0032, 0.2191, 0.8745], ["O", 0.4782, 0.9471, 0.6525], ["N", 0.5229, 0.9532, 0.7746], ["O", 0.3511, 0.7912, 0.7918], ["Sc", 0.7292, 0.743, 0.5967], ["Sc", 0.7794, 0.502, 0.6416], ["Sc", 0.7887, 0.4291, 0.5447], ["O", 0.8756, 0.3628, 0.8683], ["O", 0.3416, 0.737, 0.6106], ["O", 0.2441, 0.0826, 0.6512], ["O", 0.9168, 0.4416, 0.6849], ["O", 0.8946, 0.0812, 0.5605], ["O", 0.5759, 0.7389, 0.727], ["O", 0.1251, 0.6564, 0.4877], ["O", 0.1675, 0.1043, 0.7824], ["O", 0.1623, 0.6041, 0.7651], ["O", 0.1346, 0.0963, 0.5665], ["Sc", 0.4177, 0.8264, 0.7354], ["Sc", 0.6874, 0.2529, 0.6938], ["O", 0.4129, 0.1075, 0.9282], ["O", 0.4847, 0.4642, 0.7419], ["Sc", 0.4582, 0.8901, 0.8315], ["O", 0.8517, 0.2914, 0.5014], ["O", 0.6401, 0.0619, 0.549], ["O", 0.306, 0.8188, 0.5035], ["O", 0.7826, 0.9849, 0.798], ["Sc", 0.9457, 0.8032, 0.7536], ["N", 0.8492, 0.3579, 0.9685], ["Sc", 0.0295, 0.2026, 0.527], ["O", 0.6091, 0.691, 0.6428], ["O", 0.951, 0.18, 0.8144], ["O", 0.7062, 0.5617, 0.5792], ["O", 0.0679, 0.221, 0.7119], ["O", 0.7127, 0.5514, 0.7011], ["O", 0.3555, 0.5743, 0.5482], ["O", 0.6935, 0.4577, 0.8001], ["O", 0.5985, 0.7975, 0.9498], ["O", 0.3638, 0.6484, 0.7022], ["Sc", 0.6164, 0.1147, 0.7763], ["O", 0.6569, 0.2984, 0.5673], ["O", 0.322, 0.347, 0.469], ["O", 0.7456, 0.5885, 0.9579], ["O", 0.8825, 0.8243, 0.5682], ["O", 0.6445, 0.3871, 0.6534], ["O", 0.5734, 0.1572, 0.6289], ["Sc", 0.2402, 0.2065, 0.6023], ["Sc", 0.5301, 0.966, 0.9383], ["Sc", 0.3299, 0.1789, 0.7873], ["Sc", 0.706, 0.6293, 0.8325], ["Sc", 0.8581, 0.0685, 0.7292], ["O", 0.8631, 0.117, 0.9091], ["O", 0.2029, 0.4746, 0.6932], ["O", 0.1104, 0.8501, 0.5449], ["N", 0.1204, 0.3507, 0.8483], ["Sc", 0.7655, 0.755, 0.9334], ["N", 0.0837, 0.0501, 0.8743], ["Sc", 0.5112, 0.3355, 0.6163], ["O", 0.3674, 0.0795, 0.8431], ["O", 0.581, 0.9923, 0.8779], ["Sc", 0.4277, 0.1161, 0.6734]]}, "structure_after_r2scan": {"lattice_angstrom": [[11.336, 0.0, 0.0], [0.0, 11.336, 0.0], [0.0, 0.0, 31.308]], "sites_fractional": [["Ga", 0.0077, 0.9969, 0.4521], ["Ga", 0.2122, 0.2237, 0.4466], ["Ga", 0.0096, 0.5231, 0.4709], ["Ga", 0.2392, 0.7347, 0.4571], ["Ga", 0.503, 0.0479, 0.4524], ["Ga", 0.7577, 0.237, 0.4551], ["Ga", 0.4626, 0.4266, 0.4526], ["Ga", 0.7951, 0.8091, 0.442], ["As", 0.0997, 0.3824, 0.4124], ["As", 0.3649, 0.1296, 0.4017], ["As", 0.1311, 0.8681, 0.4077], ["As", 0.3742, 0.6083, 0.415], ["As", 0.6332, 0.3705, 0.4085], ["As", 0.8755, 0.1167, 0.4069], ["As", 0.6127, 0.8844, 0.4128], ["As", 0.8788, 0.6292, 0.4122], ["Ga", 0.9935, 0.2508, 0.363], ["Ga", 0.2478, 0.9945, 0.3606], ["Ga", 0.0014, 0.7485, 0.3626], ["Ga", 0.2429, 0.4963, 0.3658], ["Ga", 0.5032, 0.2525, 0.3612], ["Ga", 0.7445, 0.9982, 0.3624], ["Ga", 0.4947, 0.7425, 0.3659], ["Ga", 0.7503, 0.5049, 0.3638], ["As", 0.125, 0.125, 0.3168], ["As", 0.375, 0.375, 0.3168], ["As", 0.125, 0.625, 0.3168], ["As", 0.375, 0.875, 0.3168], ["As", 0.625, 0.125, 0.3168], ["As", 0.875, 0.375, 0.3168], ["As", 0.625, 0.625, 0.3168], ["As", 0.875, 0.875, 0.3168], ["Ga", 0.0, 0.0, 0.2716], ["Ga", 0.25, 0.25, 0.2716], ["Ga", 0.0, 0.5, 0.2716], ["Ga", 0.25, 0.75, 0.2716], ["Ga", 0.5, 0.0, 0.2716], ["Ga", 0.75, 0.25, 0.2716], ["Ga", 0.5, 0.5, 0.2716], ["Ga", 0.75, 0.75, 0.2716], ["As", 0.125, 0.375, 0.2263], ["As", 0.375, 0.125, 0.2263], ["As", 0.125, 0.875, 0.2263], ["As", 0.375, 0.625, 0.2263], ["As", 0.625, 0.375, 0.2263], ["As", 0.875, 0.125, 0.2263], ["As", 0.625, 0.875, 0.2263], ["As", 0.875, 0.625, 0.2263], ["Ga", 0.0, 0.25, 0.181], ["Ga", 0.25, 0.0, 0.181], ["Ga", 0.0, 0.75, 0.181], ["Ga", 0.25, 0.5, 0.181], ["Ga", 0.5, 0.25, 0.181], ["Ga", 0.75, 0.0, 0.181], ["Ga", 0.5, 0.75, 0.181], ["Ga", 0.75, 0.5, 0.181], ["As", 0.125, 0.125, 0.1358], ["As", 0.375, 0.375, 0.1358], ["As", 0.125, 0.625, 0.1358], ["As", 0.375, 0.875, 0.1358], ["As", 0.625, 0.125, 0.1358], ["As", 0.875, 0.375, 0.1358], ["As", 0.625, 0.625, 0.1358], ["As", 0.875, 0.875, 0.1358], ["Ga", 0.0036, 0.0002, 0.0907], ["Ga", 0.253, 0.2498, 0.0859], ["Ga", 0.0095, 0.4965, 0.0903], ["Ga", 0.2549, 0.742, 0.0893], ["Ga", 0.4959, 0.0067, 0.0901], ["Ga", 0.7442, 0.255, 0.089], ["Ga", 0.5075, 0.4934, 0.0877], ["Ga", 0.7537, 0.7429, 0.0928], ["As", 0.1347, 0.3851, 0.0363], ["As", 0.3797, 0.1267, 0.0382], ["As", 0.13, 0.8707, 0.0462], ["As", 0.3838, 0.6221, 0.0388], ["As", 0.6166, 0.3634, 0.04], ["As", 0.877, 0.1247, 0.0448], ["As", 0.6261, 0.8719, 0.0525], ["As", 0.8802, 0.6176, 0.0476], ["Ga", 0.9592, 0.2937, 0.0055], ["Ga", 0.2625, 0.9795, 0.9985], ["Ga", 0.9655, 0.7824, 0.0097], ["Ga", 0.2921, 0.4867, 0.9851], ["Ga", 0.4677, 0.2234, 0.9705], ["Ga", 0.761, 0.9717, 0.0058], ["Ga", 0.4982, 0.7761, 0.0008], ["Ga", 0.7671, 0.4799, 0.0032], ["O", 0.8344, 0.6715, 0.6423], ["N", 0.0343, 0.814, 0.8091], ["N", 0.7527, 0.2154, 0.7526], ["N", 0.1164, 0.6034, 0.6061], ["Sc", 0.2221, 0.2851, 0.6941], ["Sc", 0.3237, 0.3973, 0.5295], ["N", 0.7632, 0.8988, 0.7123], ["O", 0.2685, 0.8948, 0.7051], ["O", 0.0907, 0.8708, 0.6339], ["O", 0.7015, 0.9291, 0.6098], ["O", 0.3167, 0.1398, 0.724], ["Sc", 0.5328, 0.2094, 0.5258], ["O", 0.9995, 0.9705, 0.7411], ["Sc", 0.7804, 0.9536, 0.5396], ["O", 0.6755, 0.1737, 0.8412], ["O", 0.6158, 0.1606, 0.4701], ["Sc", 0.2821, 0.899, 0.6395], ["O", 0.3396, 0.9644, 0.5795], ["N", 0.5878, 0.2739, 0.9282], ["Sc", 0.0716, 0.2782, 0.7824], ["Sc", 0.9718, 0.7457, 0.867], ["O", 0.1633, 0.0114, 0.9538], ["O", 0.8453, 0.87, 0.8879], ["O", 0.3902, 0.8861, 0.9782], ["O", 0.3528, 0.5132, 0.8128], ["N", 0.8875, 0.8863, 0.4832], ["Sc", 0.7445, 0.2024, 0.9466], ["O", 0.6603, 0.052, 0.9679], ["Sc", 0.7249, 0.7211, 0.6966], ["Sc", 0.1623, 0.0336, 0.7177], ["Sc", 0.9554, 0.2736, 0.6623], ["Sc", 0.6566, 0.985, 0.6691], ["O", 0.0022, 0.6849, 0.7053], ["Sc", 0.7272, 0.1538, 0.5982], ["Sc", 0.7923, 0.5038, 0.7534], ["Sc", 0.1864, 0.7105, 0.8078], ["O", 0.6198, 0.5147, 0.8818], ["Sc", 0.0409, 0.5175, 0.7241], ["Sc", 0.7805, 0.4746, 0.908], ["Sc", 0.0227, 0.9525, 0.584], ["Sc", 0.0383, 0.0013, 0.8114], ["Sc", 0.5019, 0.1765, 0.87], ["Sc", 0.5211, 0.9428, 0.5846], ["N", 0.8077, 0.1453, 0.6634], ["O", 0.1408, 0.3342, 0.5434], ["N", 0.8507, 0.6094, 0.8727], ["O", 0.239, 0.3281, 0.7611], ["O", 0.309, 0.8488, 0.8836], ["O", 0.2951, 0.5503, 0.9288], ["Sc", 0.7499, 0.0122, 0.8612], ["N", 0.9367, 0.5342, 0.5254], ["O", 0.1128, 0.2976, 0.6315], ["O", 0.4316, 0.5046, 0.6328], ["Sc", 0.5022, 0.4123, 0.8037], ["Sc", 0.0075, 0.7151, 0.6422], ["Sc", 0.4843, 0.6381, 0.5902], ["Sc", 0.9734, 0.7396, 0.5198], ["Sc", 0.2322, 0.701, 0.5572], ["Sc", 0.2537, 0.0186, 0.8947], ["O", 0.4161, 0.0628, 0.5026], ["O", 0.3905, 0.3685, 0.968], ["O", 0.5056, 0.3924, 0.508], ["Sc", 0.216, 0.7118, 0.9096], ["Sc", 0.5203, 0.5691, 0.6927], ["Sc", 0.2627, 0.981, 0.5228], ["O", 0.8816, 0.38, 0.5985], ["Sc", 0.9894, 0.4807, 0.8412], ["O", 0.4159, 0.3498, 0.868], ["N", 0.1177, 0.1085, 0.4797], ["O", 0.4889, 0.2347, 0.7975], ["O", 0.3852, 0.2645, 0.5665], ["Sc", 0.4953, 0.4284, 0.9154], ["Sc", 0.0416, 0.4545, 0.5782], ["Sc", 0.2728, 0.5775, 0.6491], ["O", 0.3617, 0.2682, 0.6513], ["N", 0.7917, 0.6826, 0.7697], ["N", 0.951, 0.4243, 0.7782], ["O", 0.0615, 0.7905, 0.9226], ["O", 0.572, 0.1114, 0.7106], ["N", 0.1335, 0.6151, 0.8621], ["Sc", 0.2528, 0.4575, 0.8624], ["O", 0.568, 0.781, 0.5632], ["Sc", 0.7936, 0.2858, 0.8108], ["Sc", 0.9926, 0.9623, 0.926], ["O", 0.6015, 0.7685, 0.831], ["Sc", 0.3026, 0.5057, 0.7501], ["Sc", 0.6629, 0.84, 0.7742], ["N", 0.8633, 0.8676, 0.976], ["Sc", 0.997, 0.2123, 0.874], ["O", 0.4719, 0.9416, 0.6513], ["N", 0.5109, 0.9466, 0.7753], ["O", 0.3414, 0.784, 0.7937], ["Sc", 0.7213, 0.7344, 0.5967], ["Sc", 0.7724, 0.4935, 0.6421], ["Sc", 0.7831, 0.4221, 0.5454], ["O", 0.8718, 0.3559, 0.8695], ["O", 0.3327, 0.7287, 0.6114], ["O", 0.2353, 0.0748, 0.6512], ["O", 0.906, 0.4311, 0.6854], ["O", 0.8879, 0.0746, 0.5614], ["O", 0.5653, 0.7325, 0.7271], ["O", 0.1193, 0.6502, 0.4868], ["O", 0.1626, 0.0942, 0.7822], ["O", 0.1507, 0.5886, 0.7662], ["O", 0.1286, 0.0881, 0.5659], ["Sc", 0.4074, 0.8186, 0.737], ["Sc", 0.6791, 0.2458, 0.6944], ["O", 0.4093, 0.106, 0.9296], ["O", 0.476, 0.4542, 0.7412], ["Sc", 0.4501, 0.8827, 0.833], ["O", 0.8485, 0.2819, 0.5022], ["O", 0.6328, 0.0561, 0.549], ["O", 0.2999, 0.8123, 0.504], ["O", 0.7657, 0.9828, 0.7969], ["Sc", 0.9385, 0.794, 0.7531], ["N", 0.8452, 0.3545, 0.9696], ["Sc", 0.0236, 0.196, 0.5267], ["O", 0.5993, 0.6832, 0.6428], ["O", 0.9444, 0.1697, 0.8142], ["O", 0.7016, 0.5539, 0.5794], ["O", 0.0605, 0.2119, 0.7119], ["O", 0.7023, 0.5432, 0.7013], ["O", 0.3457, 0.5666, 0.5485], ["O", 0.6848, 0.4519, 0.8011], ["O", 0.5955, 0.7965, 0.9512], ["O", 0.3525, 0.6393, 0.7033], ["Sc", 0.609, 0.1068, 0.777], ["O", 0.6503, 0.292, 0.5673], ["O", 0.3177, 0.3416, 0.4686], ["O", 0.7472, 0.5879, 0.9585], ["O", 0.8759, 0.8155, 0.568], ["O", 0.6381, 0.379, 0.653], ["O", 0.5677, 0.1521, 0.6297], ["Sc", 0.2338, 0.1975, 0.6021], ["Sc", 0.5252, 0.9643, 0.939], ["Sc", 0.3239, 0.1689, 0.7869], ["Sc", 0.7003, 0.6232, 0.8332], ["Sc", 0.8484, 0.0593, 0.7311], ["O", 0.8602, 0.1115, 0.9092], ["O", 0.1933, 0.464, 0.6932], ["O", 0.1027, 0.8428, 0.544], ["N", 0.1146, 0.3433, 0.8478], ["Sc", 0.7613, 0.754, 0.9343], ["N", 0.0795, 0.0424, 0.8744], ["Sc", 0.5041, 0.3271, 0.6166], ["O", 0.3617, 0.0754, 0.8444], ["O", 0.5763, 0.9878, 0.8786], ["Sc", 0.4228, 0.1077, 0.6736]]}, "definitions": "The barrier for holes is the channel's valence edge less the insulator's, and that for electrons is the insulator's conduction edge less the channel's. By our own rule, the glass's valence edge passes over one filled level for every 20 anions, which in oxides usually puts it 0.2 to 0.7 eV under the highest, and with nitrogen can put it further. Its conduction edge passes over up to as many empty levels that are spread over fewer than ten atoms.", "run_times": ["r²SCAN and HSE06 on the channel's crystal in our DFT code (8 atoms): 46 s on 16 vCPUs (Intel Xeon).", "melt, quench and vibrations of the glass with PET-MAD, 6 runs (111 atoms): 2,150 to 3,052 s each on 4 vCPUs (AMD EPYC).", "r²SCAN relaxation of the glass in our DFT code, 6 runs (111 atoms): 110 to 564 s each on 16 vCPUs (AMD EPYC).", "levels of the glass in our DFT code, once with HSE06 and twice with dielectric-dependent PBE0, 6 runs (111 atoms): 247 to 531 s each on 16 vCPUs (AMD EPYC).", "melt and quench of the insulator on the channel with PET-MAD, 10 runs (236 atoms): 673 to 1,455 s each on 16 vCPUs (AMD EPYC, Intel Xeon).", "r²SCAN relaxation of the stack in our DFT code, 10 runs (236 atoms): 193 to 364 s each on 16 vCPUs (AMD EPYC)."]}